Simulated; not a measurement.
{"formula": "Sr2Sc2Bi2As", "space_group": "I4/mmm", "property": "orbital make-up of the electronic states", "method": {"name": "r²SCAN+rVV10, with Löwdin's projections of the states", "program": "our DFT code", "known_error": "In our tests on 61 crystals, our DFT code and VASP agreed within 0.05 eV on a centre and 1 point on a share nine times in ten, but another choice of orbitals often changes a share by 10 to 60% of itself, and typically moves a centre by 0.1 eV, or by 0.3 for an early metal's d and 0.7 for a metal's p."}, "notes": ["Our DFT code projects the states on free atoms' orbitals, made orthogonal by Löwdin's method, and our own script averages over energy, so counts and shares are approximate.", "A shell's centre is the mean energy of the middle 80% of its filled states, over all its element's atoms, and its marks are the means around their 10% and 90% points. Its count includes its share of the bonds, so a formally empty shell has one too.", "Energies are from the Fermi level, and states are counted down to −17 eV. A shell may have gaps between its marks, so its centre is a mean and needn't be a level. Weight in a distant band can pull a mark far out, and the centre too.", "Densities of states are of both spins, and are converged to about 5%, except beside narrow peaks and in dips. Those at the Fermi level are averaged over about 0.1 eV, so beside a steep edge they take in its tail.", "The rest of the states lies in shells that aren't named, such as most elements' outer s, or in no orbital, as between the atoms. Most metals' empty p shells aren't projected on, so their neighbours' counts and shares take in part of that weight.", "The empty d shell of Sr is projected on for the shares, and not for the counts.", "The d shells of Sr and Sc are wide enough to take in part of the neighbours' states, so their weight in the filled states and at the Fermi level can be too high.", "These states are calculated without spin–orbit coupling, which would split Bi 6p."], "values": {"filled_shells": {"Sc 3d": {"electrons_per_atom": 1.8, "centre_eV": -2.71, "lower_mark_eV": null, "upper_mark_eV": -0.2}, "Bi 6s": {"electrons_per_atom": 1.8, "centre_eV": -11.31, "lower_mark_eV": -11.5, "upper_mark_eV": -10.8}, "Bi 6p": {"electrons_per_atom": 4.5, "centre_eV": -2.8, "lower_mark_eV": -4.2, "upper_mark_eV": -1.8}, "As 4s": {"electrons_per_atom": 1.6, "centre_eV": -11.88, "lower_mark_eV": -12.4, "upper_mark_eV": -10.4}, "As 4p": {"electrons_per_atom": 4.3, "centre_eV": -3.86, "lower_mark_eV": -5.0, "upper_mark_eV": -2.3}}, "states_at_the_fermi_level_per_eV_per_atom": 0.74, "mean_states_per_eV_per_atom_in_ranges_from_the_fermi_level": {"−1.5 to 0 eV": 0.14, "−0.3 to 0 eV": 0.34, "0 to 0.3 eV": 1.37, "0 to 1.5 eV": 1.21}, "shares_at_the_fermi_level_percent": {"Sc 3d": 66, "Sr 4d": 21, "Bi 6p": 2, "As 4p": 1, "Bi 6s": 1, "the rest": 8}, "states_at_the_fermi_level_per_eV_per_atom_of_its_element": {"Sr 4d": 0.54, "Sc 3d": 1.71, "Bi 6s": 0.018, "Bi 6p": 0.063, "As 4s": 0.005, "As 4p": 0.077}}, "structure": {"cell": {"a": 5.04, "c": 17.101}, "sites": [["Sr", "4e", 0, 0, 0.1746], ["Sc", "4c", 0, 0.5, 0], ["Bi", "4e", 0, 0, 0.3752], ["As", "2a", 0, 0, 0]], "relaxed_in": "r²SCAN+rVV10", "starting_structure": "a calculated one from the Alexandria database"}, "ground_state": {"method": "r²SCAN+rVV10", "program": "our DFT code", "energy_above_hull_meV_per_atom": 82, "magnetic_order": "none"}, "notes_on_the_results": {"notes": ["Part of Sc 3d lies far down, among the s bands, which pull its lower mark down to −7.1 eV, so that isn't given as a value.", "Within 1.5 eV of the Fermi level the density of states, per eV and atom and averaged over about 0.1 eV, is highest (1.61) at +1.40 eV. Within 1.5 eV of the Fermi level it is lowest (0.016) at −0.80 eV."]}, "run_times": {"this_property": ["Our DFT code, r²SCAN+rVV10 single point with density of states, 2 runs (7 atoms, 8×8×8 k-mesh, 14×14×14 k-mesh for the density of states): 22 to 23 s each on 16 vCPUs (AMD EPYC).", "Of these, the runs added for the analysis of the shells (methods run: r²SCAN+rVV10) used 5.9 vCPU-minutes.", "Of these, the runs added for the analysis of the Fermi level (methods run: r²SCAN+rVV10) used 6.1 vCPU-minutes.", "A calculation may also rest on runs that weren't added for it."]}}